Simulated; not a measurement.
{"step": "CH3CC* → CH3C* + C*", "face": "CsCl-type RuSi(110)", "about": "Part of a network of reactions for the thermal atomic layer deposition of RuSi on itself. The slab was cut from the crystal at rev-vdW-DF2's lattice (a = 2.931 Å), and is 6.3 Å thick, with its lowest 50% of atoms held and Ru and Si outermost. In rev-vdW-DF2 it had the lowest surface energy of 8 endings of 5 low-index faces that aren't polar, each in its smallest cell, at chemical potentials midway between those of the film's equilibria with its two neighbouring solids. In rev-vdW-DF2's tests of this slab with Cl, CO and an adatom, a finer k-mesh than the energies' moved an energy of adsorption by up to 0.03 eV (1.5%), a wider cell (where the site was the same) by 0.02 eV (1.1%), and more held layers by 0.04 eV (2.2%), where the percentages are of those energies' mean size. The film is taken to be this form of the crystal, though it may grow in another, or be amorphous.", "method": "Plane-wave PAW DFT in our DFT code. rev-vdW-DF2 made the structures and vibrations, from starts that learned potentials proposed, and r²SCAN+rVV10, optB88-vdW and RPBE are single points on those structures. optB88-vdW is close kin to rev-vdW-DF2, so their agreement shows little, and RPBE has no dispersion, so it binds large fragments too weakly. A star marks what is adsorbed. Each fragment is alone in its cell on a clean face, where a film that grows is crowded and rough. Energies are electronic, with no zero-point energy unless they say so. The slab is Ru32Si32, with its lowest 32 atoms held, in a cell of 0.97 nm² by 22.5 Å, with a dipole correction. Its k-mesh is 2×2 shifted for structures and 3×3 for energies, which are extrapolated from a Gaussian smearing of 0.2 eV. Each energy had a search for lower electronic states. rev-vdW-DF2's also tested for a magnet, and the other methods have spin only where it found one. Wavenumbers are with the slab held still, so by the reduced mass the stretch of a bond to one of its atoms is too low, by up to about half where that atom is much the lighter. Reactants and products are each at their lowest found, and apart, from runs that aren't among those timed here. Atoms count as bonded within 1.22 times the sum of their covalent radii plus 0.1 Å, and hollows of different stacking aren't told apart.", "search": "The learned potential PET-MAD began 18 scans and 40 guesses with the bonds half made, and refined the lowest, which it also tried at 24 other places. Another learned potential climbed from 32 copies of the lowest tops. DFT tried 1 of the lowest paths, and a lower one may exist. Moves between sites and conformers are taken to be faster than the step. One calculator jumped between all these structures, which is the likely cause of any warning on its trajectory's energy.", "known_errors": ["Against 15 barriers of small molecules on Ru, Rh, Ir and NiAl, derived from measurements (three are those of functionals that match molecular beams, one of them RPBE), the mean absolute error was 0.41 eV (46% of the mean size) in rev-vdW-DF2, 0.50 (55%) in r²SCAN+rVV10, 0.35 (39%) in optB88-vdW and 0.16 (18%) in RPBE. On average rev-vdW-DF2 put the 7 from the gas 0.56 eV (77%) too low, the 5 splittings on the surface 0.29 eV (31%) too low and the 3 recombinations 0.28 eV (22%) too high. In rev-vdW-DF2, 29 differences between them of over 0.2 eV (0.87 on average) were 58% off, and 86% had the right sign. So rev-vdW-DF2 missed our pass mark (0.2 eV and 25%, with differences under 50% off and 85% right in sign). RPBE met it. Trends between faces are barely tested. No measured case had a halogen, a precursor or a large ligand, or was on Mo or a silicide.", "A random 162 steps were searched again on PET-MAD alone, about three times as hard and from another seed. In rev-vdW-DF2 its top was over 0.1 eV lower (about 14% of a typical barrier) in 24, and that much higher in 11. Only 10 of the lower ones were converged saddles that lead to the products, and those were at most 0.5 eV lower.", "As a test of the program alone, VASP made r²SCAN+rVV10 single points on the same structures for 1099 steps of smaller fragments without spin. Its barriers differed from our DFT code's by a mean 0.004 eV (0.6% of their mean size), and by at most 0.03."], "outcome": "The top is a saddle that was converged on DFT's forces, with a negative curvature along its mode. DFT relaxations from its two sides gave the structures before and after it. Those could stop at 0.05 eV/Å, so either may be a shelf and no true minimum.", "top_above_the_reactants_eV": {"rev-vdW-DF2": 1.56, "r²SCAN+rVV10": 1.59, "optB88-vdW": 1.59, "RPBE": 1.84, "range": "0.28 eV, 17% of their mean size (0.03 eV without RPBE)"}, "reaction_energy_eV": {"rev-vdW-DF2": 0.54, "r²SCAN+rVV10": 0.52, "optB88-vdW": 0.51, "RPBE": 0.89, "range": "0.38 eV, 62% of their mean size (0.03 eV without RPBE)", "signs": "agree"}, "rates": {"about": "By transition-state theory, at kT/h over the highest in free energy of the top and the two sides, with no tunnelling, diffusion or count of equivalent paths. Where two fragments meet, a constant is per site, and is to be multiplied by both coverages. The adsorbate's atoms vibrate harmonically on a rigid slab, with imaginary modes and those under 50 cm⁻¹ raised to that, which understates the entropy of what is loosely bound.", "°C": [200, 300, 400], "forward": {"rev-vdW-DF2_zero_point_change_to_the_top_eV": -0.06, "rev-vdW-DF2_prefactor_over_the_top_at_300_°C_per_s": "2.6e+12", "log10_rate_constant_per_s": {"rev-vdW-DF2": [-3.6, -0.8, 1.2], "r²SCAN+rVV10": [-4.0, -1.1, 0.9], "optB88-vdW": [-3.9, -1.0, 1.0], "RPBE": [-6.5, -3.2, -0.9], "range": [2.9, 2.4, 2.1], "range_without_RPBE": [0.4, 0.3, 0.3]}}, "backward": {"rev-vdW-DF2_zero_point_change_to_the_top_eV": -0.03, "rev-vdW-DF2_prefactor_over_the_top_at_300_°C_per_s": "8.7e+12", "log10_rate_constant_per_s": {"rev-vdW-DF2": [2.4, 4.3, 5.6], "r²SCAN+rVV10": [1.8, 3.8, 5.2], "optB88-vdW": [1.8, 3.8, 5.2], "RPBE": [3.1, 4.9, 6.1], "range": [1.3, 1.1, 0.9], "range_without_RPBE": [0.6, 0.5, 0.4]}}}, "in_rev-vdW-DF2": {"apart": {"CH3CC*": "C to 2 Ru and 1 Si; C to 2 Ru", "C*": "C to 3 Ru and 2 Si", "CH3C*": "C to 2 Ru and 1 Si"}, "along_the_path": {"before": {"eV_against_the_top_on_the_structures_mesh": -0.52, "parting_C1–C2_Å": 1.38, "bonded": "C to 2 Ru and 2 Si; C to 1 Ru and 1 Si"}, "top": {"eV_against_the_top_on_the_structures_mesh": 0.0, "parting_C1–C2_Å": 1.95, "bonded": "C to 3 Ru and 2 Si; C to 2 Ru and 1 Si"}, "after": {"eV_against_the_top_on_the_structures_mesh": -0.65, "parting_C1–C2_Å": 2.7, "bonded": "C to 3 Ru and 2 Si; C to 2 Ru and 1 Si"}}, "at_the_top": {"bonds_to_the_slab_Å": {"C1–Si(s)": [1.86, 1.9], "C1–Ru(s)": [2.13, 2.21, 2.25], "C2–Si(s)": [1.88], "C2–Ru(s)": [2.08, 2.19]}, "own_bonds_Å": {"C2–C3": 1.5, "C3–H4": 1.1, "C3–H5": 1.1, "C3–H6": 1.1}, "bader_charge_e": -2.28, "bader_charges_e": {"C1": -1.58, "C2": -0.82, "C3": 0.04, "H4": 0.03, "H5": 0.03, "H6": 0.02}, "work_function_eV": {"clean": 5.14, "with_it": 4.69}, "d_band_centre_of_the_bonded_atoms_when_clean_eV": -1.4, "largest_move_of_a_slab_atom_Å": 0.49, "wavenumbers_cm-1": "260i 115 154 164 343 388 486 489 726 961 987 1072 1337 1400 1412 2912 2979 2982", "structure_Å": "C1 0.00 0.00 0.06; C2 -0.17 1.63 1.10; C3 -0.29 1.51 2.59; H4 -1.18 2.06 2.94; H5 -0.42 0.46 2.90; H6 0.59 1.92 3.11; Ru(s) 0.08 -0.05 -2.14; Si(s) 1.39 1.29 0.10; Si(s) -0.98 -1.58 0.21; Ru(s) 1.81 -1.31 -0.16; Ru(s) -1.75 1.19 -0.18; Ru(s) -0.01 3.46 -0.09"}}, "run_times": ["a search for a fragment's poses with the learned potential PET-MAD (70 atoms): 474 s on 16 vCPUs (AMD EPYC).", "a search for a step's saddles with the learned potential PET-MAD (70 atoms): 741 s on 16 vCPUs (Intel Xeon).", "rev-vdW-DF2 search for a saddle and its ends in our DFT code, with the learned potential PET-MAD choosing the steps (70 atoms): 684 s on 16 vCPUs (Intel Xeon).", "rev-vdW-DF2 relaxation of a slab in our DFT code (64 atoms): 22 s on 16 vCPUs (AMD EPYC).", "rev-vdW-DF2 single point on a slab in our DFT code, with a search for lower electronic states, 3 runs (64 to 70 atoms): 13 to 549 s each on 16 vCPUs (AMD EPYC, Intel Xeon).", "r²SCAN+rVV10 single point on a slab in our DFT code, with a search for lower electronic states, 2 runs (64 to 70 atoms): 57 to 99 s each on 16 vCPUs (AMD EPYC).", "optB88-vdW single point on a slab in our DFT code, with a search for lower electronic states, 2 runs (64 to 70 atoms): 25 to 46 s each on 16 vCPUs (AMD EPYC, Intel Xeon).", "RPBE single point on a slab in our DFT code, with a search for lower electronic states, 2 runs (64 to 70 atoms): 15 to 54 s each on 16 vCPUs (AMD EPYC).", "searches for saddles and their ends with a learned potential, and not DFT (70 atoms): 29 s on one shared H100.", "rev-vdW-DF2 force constants of an adsorbate by finite differences in our DFT code (70 atoms): 608 s on 16 vCPUs (Intel Xeon)."]}